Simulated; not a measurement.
{"formula": "BaF3", "space_group": "Pmmn", "property": "refractive index and optical absorption", "method": {"name": "r²SCAN by independent particles, moved to HSE06's gap, without excitons, local fields, phonons or spin–orbit coupling", "program": "dft", "known_error": "We have no test on magnets, and in our tests on 54 other crystals with direct gaps over 1.2 eV, it missed the refractive index measured below the gap by 3% on average."}, "notes": ["In a magnet one shift for all transitions is crude, and those within an ion's own shell, which colour many such crystals, are missing.", "The onsets share the error of HSE06's gap. We have no test on such magnets, and in our tests on 44 magnetic insulators of 3d metals HSE06 missed the measured gap by 0.7 eV on average.", "The remaining notes are on the crystal's structure and ground state.", "Where the moments lie on non-metals, the gap in r²SCAN can be far narrower than a hybrid functional's.", "r²SCAN can choose the wrong magnetic order, or give one to a crystal that really has none."], "caution": "Some of these results are doubtful; see the notes after them.", "values": {"refractive_index_at_long_wavelengths": 1.62, "electronic_permittivity": 2.63, "refractive_index_at_589_nm": 1.66, "refractive_index_at_589_nm_by_polarisation": {"along a": 1.51, "along b": 1.94, "along c": 1.49}, "birefringence_at_long_wavelengths": 0.378, "birefringence_at_589_nm": 0.45, "abbe_number": 20, "onset_of_direct_absorption_at_1_per_μm_eV": 3.87, "onset_above_band_gap_eV": 0.11, "onset_of_direct_absorption_at_10_per_μm_eV": 4.0, "direct_absorption_at_589_nm_per_μm": 0, "efficiency_of_an_ideal_solar_cell_0.5_μm_thick_by_direct_absorption_percent": 0.1}, "structure": {"origin_choice": 2, "cell": {"a": 4.476, "b": 4.6, "c": 6.48}, "sites": [["Ba", "2a", 0.25, 0.25, 0.219], ["F", "2b", 0.25, 0.75, 0.0276], ["F", "4e", 0.25, 0.0398, 0.6299]], "relaxed_in": "r²SCAN", "starting_structure": "a calculated one from the Alexandria database"}, "ground_state": {"method": "r²SCAN", "program": "dft", "energy_above_hull_meV_per_atom": 13, "magnetic_order": "antiferromagnetic"}, "notes_on_the_results": {"notes": ["Every transition is moved up by 1.87 eV, which makes the least direct gap 3.86 eV, as in HSE06. The band gap in HSE06 is 3.76 eV, and without phonons nothing is absorbed between the two.", "The transition across r²SCAN's least direct gap is forbidden or nearly so: its Kane energy 2|p|²/m is under 0.01 eV. No transition at that point up to 3.0 eV higher has a mean Kane energy of 1 eV.", "The polarisations' onsets lie close together: their spread, from where one reaches 1 per μm to where all do, is 0.05 eV.", "Up to 11 eV, the mean ε₂, smoothed, has peaks of 4.9 at 4.7 eV and 3.7 at 5.9 eV.", "The order of its spins splits polarisations that the given structure makes alike, so the spread of the onsets is unsure, and the birefringence may owe something to that order.", "The remaining notes are on the crystal's structure and ground state.", "Learned potentials relaxed some other structures of this formula and put them higher, and DFT didn't calculate them, so one may still be lower."]}, "run_times": {"this_property": ["HSE06 single point with band energies (16 atoms, 36 k-points, bands at 9 k-points, spin-polarised): 42 s on 16 vCPUs (AMD EPYC).", "r²SCAN single point with independent-particle optics, 2 runs (16 atoms, 150 k-points, spin-polarised): 20 s (1 k-point for the optics, 45 empty bands) and 13 min (75 empty bands) on 16 vCPUs (AMD EPYC).", "Together these used 3.8 vCPU-hours."]}}